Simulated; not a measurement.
{"material": "amorphous Si₅₃Mg₄₇ oxynitride with 48% N", "family": "silicate glasses and oxynitrides", "design": {"base": "Si", "second": "Mg", "second_percent": 47, "third": null, "third_percent": 0, "fourth": null, "fourth_percent": 0, "nitrogen": 48}, "nominal_atomic_percent": {"Mg": 21.04, "N": 26.51, "O": 28.72, "Si": 23.73}, "method": "One cell of this glass, which learned potentials quenched from the melt and DFT then relaxed. One cell's values scatter about the glass's. Springs kept the hot anions from pairing. So fast a quench leaves more disorder than a real glass has, and the composition may really crystallise or unmix. VASP then calculated the cells in r²SCAN+rVV10 at one k-point, without spin. A cell counts as relaxed if no force is over 0.15 eV/Å. A learned potential proposes how the ions follow a strain or a field, and directions in which it slides are pinned. That can leave one cell's modulus a fifth too high. The moduli are Voigt's averages, an upper bound. Neighbours are counted within 1.32 times the cation's usual distance to its three nearest anions, and their means are over the cations. The mean bond length averages each kind of bond's median. The formation energy is from the elements' crystals and molecules, whose runs had their own cutoff and k-meshes, with no correction. The electrons' responses are plain r²SCAN's. The spectrum is of independent electrons on a finer mesh, with the empty bands raised by HSE06's shift. Tauc's line is fitted where α is 30,000 to 200,000 per cm, and no gap is given where it ends well below the cells' lowest transitions. The index is at 633 nm, from ε∞ in a finite field, with that spectrum's dispersion.", "check_against_measurements": {"summary": "Against measurements on dense films and bulk glasses of oxides and oxynitrides, this method's mean error, and its root-mean-square error in a change, were: density 1% low and 5% (45 cases); Young's modulus 18% low and 21% (29 cases); index 1% high and 3% (34 cases); dielectric constant κ 3% low and 37% (76 cases); Tauc gap 13% low and 23% (31 cases, and 1 with no value). Over amorphous materials of all sorts, they were 1% high and 2% for 50 bond lengths, and 1% high and 13% for 53 coordination numbers. No formation energy or thermal conductivity was compared.", "properties": {"density": {"bar": "met", "least_change_taken_as_resolved": "12%"}, "Young's modulus": {"bar": "missed, with an error in a change of 21% (23% among films), against a bar of 11% and 64% for predicting no change", "least_change_taken_as_resolved": "26%"}, "refractive index": {"bar": "missed, with an error in a change of 4.1% among films, against a bar of 3.5% and 19% for predicting no change", "least_change_taken_as_resolved": "7%"}, "dielectric constant κ": {"bar": "missed, with an error in a change of 37% (45% among films), against a bar of 15% and 90% for predicting no change", "least_change_taken_as_resolved": "45%"}, "Tauc gap": {"bar": "missed, with an error in a change of 23%, against a bar of 9% and 39% for predicting no change", "least_change_taken_as_resolved": "26%"}, "mean bond length": {"bar": "missed, with an error in a change of 2.7% among films, against a bar of 2% and 22% for predicting no change", "least_change_taken_as_resolved": "4%"}, "mean coordination number": {"bar": "missed, with an error in a change of 13% (15% among films), against a bar of 10% and 69% for predicting no change", "least_change_taken_as_resolved": "17%"}}}, "atoms_in_the_cell": {"Mg": 20, "N": 26, "O": 29, "Si": 24}, "density_g_per_cm3": 2.9, "youngs_modulus_gpa": 148.741, "mean_coordination": 4.318, "mean_bond_length_angstrom": 1.897, "formation_energy_ev_per_atom": -2.06, "static_dielectric_constant": 8.461, "refractive_index": 1.806, "tauc_gap_ev": 4.495, "bulk_modulus_gpa": 109.281, "shear_modulus_gpa": 58.415, "electronic_dielectric_constant": 3.186, "hse06_gap_between_levels_at_gamma_ev": 4.01, "failures": [], "structure_from_the_learned_potential": {"cubic_cell_side_angstrom": 10.472, "positions_angstrom": {"Mg": [[2.988, 7.406, 8.408], [4.973, 9.902, 2.441], [0.294, 8.703, 0.002], [8.954, 3.774, 5.701], [0.558, 8.488, 3.233], [3.358, 10.206, 5.63], [6.644, 9.328, 10.403], [2.506, 10.32, 8.502], [2.108, 0.744, 2.703], [8.706, 7.134, 5.387], [1.437, 5.142, 7.648], [6.152, 8.002, 7.281], [6.274, 5.115, 4.02], [10.131, 3.086, 2.663], [7.022, 5.37, 0.763], [7.479, 0.702, 4.092], [2.977, 3.037, 8.805], [3.994, 1.086, 0.336], [9.961, 4.754, 0.05], [3.388, 7.148, 4.666]], "N": [[10.448, 5.146, 1.989], [6.864, 9.319, 3.535], [8.119, 7.334, 7.453], [8.916, 2.517, 7.458], [6.577, 1.353, 6.699], [0.156, 0.037, 3.2], [9.103, 7.487, 3.236], [2.237, 1.363, 9.67], [3.161, 10.002, 1.518], [10.023, 5.003, 8.381], [1.719, 6.559, 6.216], [10.142, 7.859, 8.861], [1.193, 3.053, 7.468], [4.167, 3.183, 0.207], [5.973, 4.792, 9.38], [2.153, 4.075, 5.281], [8.528, 1.533, 2.198], [5.2, 5.29, 2.006], [4.67, 2.786, 5.138], [1.402, 7.673, 1.481], [6.697, 7.606, 1.349], [5.988, 0.44, 0.972], [9.929, 5.459, 4.79], [8.921, 0.487, 5.424], [4.642, 3.97, 7.181], [10.379, 2.655, 4.652]], "O": [[3.957, 0.621, 3.825], [1.846, 6.212, 3.612], [5.545, 1.834, 9.059], [6.772, 6.931, 4.881], [8.719, 9.352, 1.392], [4.798, 6.836, 7.896], [7.031, 3.911, 5.563], [10.459, 0.271, 0.422], [6.175, 2.01, 3.113], [4.014, 0.531, 7.363], [4.729, 7.775, 3.245], [1.116, 2.2, 1.652], [2.288, 8.963, 7.164], [6.916, 3.041, 0.616], [1.495, 1.011, 5.482], [4.081, 7.509, 0.713], [1.964, 8.72, 4.688], [4.418, 5.516, 4.886], [2.56, 5.067, 1.325], [2.352, 8.726, 9.729], [4.95, 8.715, 5.6], [3.056, 5.296, 8.742], [8.533, 6.039, 10.186], [6.009, 9.666, 8.507], [10.19, 8.55, 6.205], [10.355, 2.844, 9.917], [8.69, 10.158, 7.897], [7.935, 4.965, 2.83], [3.673, 3.028, 2.716]], "Si": [[5.177, 6.964, 1.789], [9.267, 8.634, 7.656], [6.93, 1.673, 1.567], [7.84, 8.339, 2.428], [1.333, 8.202, 6.12], [1.161, 5.504, 4.963], [5.923, 2.975, 6.299], [3.843, 4.205, 5.601], [9.305, 5.782, 3.137], [0.93, 1.672, 0.125], [10.148, 3.254, 8.259], [5.536, 0.648, 7.91], [9.562, 0.263, 1.855], [1.222, 2.696, 5.794], [9.097, 6.456, 8.708], [1.448, 6.026, 1.985], [8.362, 1.041, 6.92], [5.934, 8.219, 4.406], [10.345, 0.919, 4.675], [4.613, 2.104, 3.65], [2.795, 8.551, 0.842], [5.687, 3.246, 9.961], [3.938, 4.205, 1.529], [4.735, 5.27, 8.358]]}}, "structure_relaxed_by_dft": {"cubic_cell_side_angstrom": 10.441, "positions_angstrom": {"Mg": [[2.983, 7.394, 8.388], [4.964, 9.86, 2.427], [0.288, 8.682, 0.001], [8.921, 3.75, 5.684], [0.56, 8.448, 3.221], [3.357, 10.166, 5.617], [6.654, 9.313, 10.378], [2.479, 10.307, 8.463], [2.111, 0.741, 2.708], [8.674, 7.104, 5.373], [1.417, 5.145, 7.66], [6.121, 7.998, 7.262], [6.245, 5.093, 4.009], [10.104, 3.075, 2.661], [6.996, 5.339, 0.776], [7.46, 0.708, 4.081], [2.989, 3.046, 8.769], [3.993, 1.085, 0.337], [9.897, 4.725, 0.06], [3.371, 7.129, 4.636]], "N": [[10.411, 5.12, 1.986], [6.845, 9.298, 3.524], [8.085, 7.324, 7.428], [8.875, 2.517, 7.438], [6.556, 1.343, 6.675], [0.159, 0.022, 3.189], [9.079, 7.467, 3.229], [2.247, 1.379, 9.636], [3.158, 9.978, 1.512], [9.974, 4.984, 8.372], [1.707, 6.53, 6.196], [10.124, 7.819, 8.829], [1.186, 3.057, 7.444], [4.17, 3.179, 0.2], [5.976, 4.787, 9.349], [2.144, 4.049, 5.239], [8.513, 1.533, 2.198], [5.172, 5.273, 2.012], [4.649, 2.773, 5.128], [1.391, 7.646, 1.461], [6.665, 7.598, 1.347], [5.977, 0.446, 0.974], [9.887, 5.43, 4.776], [8.892, 0.47, 5.415], [4.626, 3.964, 7.167], [10.345, 2.626, 4.64]], "O": [[3.967, 0.598, 3.822], [1.83, 6.197, 3.594], [5.538, 1.828, 9.035], [6.752, 6.9, 4.843], [8.692, 9.326, 1.376], [4.782, 6.828, 7.877], [7.008, 3.897, 5.534], [10.439, 0.269, 0.415], [6.168, 2.02, 3.109], [3.998, 0.539, 7.339], [4.706, 7.759, 3.233], [1.118, 2.185, 1.66], [2.283, 8.938, 7.137], [6.92, 3.048, 0.613], [1.503, 0.995, 5.47], [4.057, 7.478, 0.697], [1.969, 8.687, 4.662], [4.395, 5.504, 4.871], [2.541, 5.039, 1.306], [2.341, 8.717, 9.689], [4.938, 8.689, 5.594], [3.045, 5.287, 8.729], [8.496, 6.039, 10.178], [5.992, 9.637, 8.489], [10.158, 8.527, 6.177], [10.322, 2.83, 9.896], [8.695, 10.142, 7.897], [7.896, 4.95, 2.805], [3.661, 3.0, 2.702]], "Si": [[5.152, 6.941, 1.777], [9.244, 8.61, 7.638], [6.922, 1.679, 1.565], [7.816, 8.315, 2.422], [1.328, 8.174, 6.097], [1.15, 5.476, 4.946], [5.904, 2.965, 6.283], [3.824, 4.191, 5.588], [9.267, 5.762, 3.125], [0.941, 1.67, 0.125], [10.11, 3.244, 8.238], [5.52, 0.647, 7.885], [9.542, 0.262, 1.847], [1.217, 2.682, 5.776], [9.053, 6.438, 8.688], [1.436, 6.005, 1.966], [8.337, 1.036, 6.903], [5.917, 8.197, 4.391], [10.318, 0.892, 4.662], [4.605, 2.089, 3.644], [2.78, 8.53, 0.832], [5.688, 3.242, 9.926], [3.922, 4.186, 1.522], [4.727, 5.265, 8.34]]}}, "run_times": ["melt and quench on the learned potential PET-MAD-S 1.6 (with VASP's single points, to correct its pressure), 6 runs (98 to 99 atoms): 3,791 to 6,927 s each on 4 vCPUs (AMD EPYC, Intel Xeon).", "r²SCAN+rVV10 relaxation in VASP, 6 runs (98 to 99 atoms): 298 to 521 s each on 16 vCPUs (AMD EPYC, Intel Xeon).", "r²SCAN response to a field in VASP, 4 runs (98 to 99 atoms): 690 to 934 s each on 16 vCPUs (AMD EPYC).", "r²SCAN+rVV10 force constants in VASP, 4 runs (98 to 99 atoms): 445 to 765 s each on 16 vCPUs (AMD EPYC, Intel Xeon).", "r²SCAN+rVV10 elastic constants in VASP, 6 runs (98 to 99 atoms): 471 to 917 s each on 16 vCPUs (AMD EPYC, Intel Xeon).", "HSE06 levels in VASP, 4 runs (98 to 99 atoms): 126 to 154 s each on 16 vCPUs (AMD EPYC).", "r²SCAN optical spectrum in VASP, 4 runs (98 to 99 atoms): 248 to 453 s each on 16 vCPUs (AMD EPYC, Intel Xeon)."]}